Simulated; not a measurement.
{"formula": "Mg2InPaO6", "space_group": "R3", "property": "band gap", "method": {"name": "HSE06, without phonons or spin–orbit coupling, but for the values that name the coupling", "program": "dft", "known_error": "In our three tests on gaps that end in an empty f level, HSE06 without spin–orbit coupling lay 0 to 1.1 eV above the measured optical gap."}, "notes": ["The change that spin–orbit coupling makes to the gap is from HSE06 made self-consistent with it.", "Coordinates of k are in the reciprocal axes of the conventional cell.", "The remaining notes are on the crystal's structure and ground state.", "Few compounds of Pa have been made, so a missing competing phase is likelier than usual."], "structure": {"cell": {"a": 5.413, "c": 14.418}, "sites": [["Mg", "3a", 0, 0, 0], ["Mg", "3a", 0, 0, 0.4989], ["In", "3a", 0, 0, 0.2105], ["Pa", "3a", 0, 0, 0.7104], ["O", "9b", 0.0134, 0.3056, 0.6051], ["O", "9b", 0.0197, 0.711, 0.1036]], "relaxed_in": "r²SCAN", "starting_structure": "a calculated one from the Alexandria database"}, "values": {"band_gap_eV": 5.02, "gap_type": "indirect", "valence_top_at": "zone-boundary point k = (0.5, 0, 0.5)", "conduction_bottom_at": "Γ", "least_direct_gap_eV": 5.18, "least_direct_gap_at": "zone-boundary point k = (0.5, 0, 0.5)", "band_gap_with_spin_orbit_eV": 4.9, "least_direct_gap_with_spin_orbit_eV": 5.01}, "ground_state": {"method": "r²SCAN", "program": "dft", "energy_above_hull_meV_per_atom": 58, "band_gap_eV": 3.57, "band_gap_with_spin_orbit_eV": 3.41, "magnetic_order": "none"}, "run_times": {"this_property": ["HSE06 single point with band energies, 2 runs (10 atoms): 12 s (3×3×3 k-mesh, bands at 3 k-points) and 40 s (50 k-points, bands at 2 k-points) on 16 vCPUs (AMD EPYC).", "HSE06+SOC single point with band energies (10 atoms, 3×3×3 k-mesh, bands at 3 k-points): 53 s on 16 vCPUs (Intel Xeon).", "Together these used 28 vCPU-minutes."]}}